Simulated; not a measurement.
{"formula": "Rb6Te2O9", "space_group": "C2/c", "property": "large polarons", "method": {"name": "r²SCAN, by Fröhlich's model and Feynman's solution of it, from the band masses, the Born charges and the vibrations at Γ", "program": "dft", "known_error": "In our tests on six simple semiconductors and halides, the electrons' coupling lay within 20% of the value that follows from measurements in five (listed by Devreese, arXiv:cond-mat/0004497) and was half of it in CuCl (whose measured phonon we took from memory), and holes, edges of d or f bands and compounds of Pb, Bi or Po weren't tested."}, "notes": ["Spin–orbit coupling is left out. Where an edge is made of the levels of Te, other than s levels, it can change that carrier's mass severalfold, and the other values change with the mass.", "Masses are in electron masses, at the polar phonons' energy from each band edge, and α is the Fröhlich coupling. The model leaves out short-range forces, which can trap a carrier whatever its α.", "The remaining notes are on the crystal's structure and ground state.", "The gap in r²SCAN is typically 20 to 30% too narrow, by our tests."], "structure": {"cell": {"a": 12.056, "b": 12.694, "c": 11.035, "beta": 123.1}, "sites": [["Rb", "8f", 0.1275, 0.1502, 0.4752], ["Rb", "8f", 0.132, 0.3975, 0.0291], ["Rb", "8f", 0.2201, 0.3614, 0.7619], ["Te", "4e", 0, 0.3759, 0.25], ["Te", "4e", 0, 0.8965, 0.25], ["O", "4e", 0, 0.5247, 0.25], ["O", "8f", 0.0998, 0.3786, 0.4584], ["O", "8f", 0.1024, 0.0191, 0.7154], ["O", "8f", 0.1059, 0.1858, 0.9078], ["O", "8f", 0.132, 0.2926, 0.256]], "relaxed_in": "r²SCAN", "starting_structure": "a calculated one from the Materials Project"}, "values": {"electron_frohlich_coupling": 5.02, "electron_polaron_binding_meV": 153, "electron_polaron_mass_m_e": 3.1, "hole_frohlich_coupling": 19.9, "hole_polaron_binding_meV": null, "hole_polaron_mass_m_e": null, "mean_longitudinal_polar_phonon_meV": 28}, "ground_state": {"method": "r²SCAN", "program": "dft", "energy_above_hull_meV_per_atom": 0, "magnetic_order": "none"}, "notes_on_the_results": {"notes": ["ε∞ is 2.65 and ε₀ is 7.54, and 1/ε∞ − 1/ε₀, as a mean over directions, is 0.244. The longitudinal polar modes that screen most lie between 10 and 87 meV. One mean stands for them only roughly.", "Electrons, at Γ: the conductivity mass is 0.78, and α uses ⟨√m⟩² = 0.76. Summed over the polar modes, α is 5.02, and with a mean phonon of 28 meV the length √(ħ/2mω) is 13.3 Å. The polaron is bound by 153 meV, and its mass is 3.1.", "Holes, at Γ: the conductivity mass is 15, and α uses ⟨√m⟩² = 12. Summed over the polar modes, α is 19.93, and with a mean phonon of 28 meV the length √(ħ/2mω) is 3.3 Å. The polaron is bound by 1270 meV, and its mass is 49000. With the band's anisotropy, the coupling adds to the polaron's mass, to first order, as α = 22.88 would in a round band. By direction and band, the masses run from about 5.1 to 22 or more, so one mass stands for them only roughly. The polaron's binding and mass count as no value, since so strongly coupled a carrier may well trap itself and hop, which a large polaron's model doesn't describe. Many carriers would lie further from the edge than the band was followed, so the conductivity mass and the polaron's mass are rough.", "Each band within 0.12 eV of an edge is calculated out to 0.4 Å⁻¹ from it, and interpolated smoothly between the calculated directions. The conductivity mass is from the carriers' mean squared speed in those bands, by Boltzmann's weights. Their kT is set to two fifths of the phonons' energy, so that a parabolic band's current would be carried at that energy.", "For the coupling and the range of masses, a band is taken as a parabola in each direction, which understates α and the polaron's mass where it flattens further out. Where it doesn't reach the phonons' energy, the parabola is fitted where it comes nearest to that, and is rough. In the coupling, a split-off band counts by its Boltzmann factor at 300 K, or is left out if it's over 0.04 eV away and flat in some direction. A polaron's mass is the conductivity mass times the factor that Feynman's whole solution gives for the ellipsoid that best fits its band."]}, "run_times": {"this_property": ["r²SCAN DFPT Γ-point phonons, permittivity and Born charges with their ground state (34 atoms, 3×3×3 k-mesh, further k-points of its own for the field's response): 2.3 min on 16 vCPUs (AMD EPYC).", "r²SCAN single point with band energies (34 atoms, 18 k-points, bands at 105 k-points): 26 s on 16 vCPUs (AMD EPYC).", "Together these used 44 vCPU-minutes."]}}